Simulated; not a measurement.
{"formula": "C7H7IO3", "space_group": "P2_1/c", "property": "electric field gradients and quadrupole couplings", "method": {"name": "r²SCAN+rVV10", "program": "dft", "known_error": "In our tests on 74 crystals, 83 quadrupole couplings of various elements lay typically 10% from the measured ones, and within 25% four times in five, though small ones can be far off."}, "notes": ["The gradients are for atoms at rest. Vzz is the tensor's principal value of largest size. A coupling is the size of eQVzz/h, for the isotope's tabulated quadrupole moment Q (Stone, IAEA, INDC(NDS)-0833, 2021). A site's number counts its element's sites in the structure's order.", "Spin–orbit coupling is left out, which can move the gradients at and beside I. In our tests it moved some heavy elements' by next to nothing, and Bi's in Bi₂Se₃ by over half.", "Our tests had no ²H. Where water or a CH₃, NH₃ or NH₄ group turns, a measured coupling is an average, and can be far smaller.", "The remaining notes are on the crystal's structure and ground state.", "In a crystal of molecules, the gap in r²SCAN+rVV10 was typically 35 to 45% narrower than by G₀W₀ in our tests.", "With spin–orbit coupling a gap in r²SCAN+rVV10 is usually too narrow, so it needn't be nearer the real one than the gap without."], "caution": "Some of these results are doubtful; see the notes after them.", "structure": {"cell": {"a": 5.881, "b": 15.102, "c": 8.717, "beta": 106.37}, "sites": [["C", "4e", 0.0754, 0.1223, 0.0213], ["C", "4e", 0.0882, 0.2159, 0.8028], ["C", "4e", 0.1116, 0.1054, 0.6527], ["C", "4e", 0.1452, 0.5974, 0.8418], ["C", "4e", 0.1564, 0.671, 0.7214], ["C", "4e", 0.2394, 0.1512, 0.9271], ["C", "4e", 0.2741, 0.0749, 0.8151], ["H", "4e", 0.0987, 0.2141, 0.332], ["H", "4e", 0.1526, 0.0778, 0.5484], ["H", "4e", 0.1919, 0.5327, 0.805], ["H", "4e", 0.2265, 0.0098, 0.8504], ["H", "4e", 0.3106, 0.7138, 0.7574], ["H", "4e", 0.4052, 0.1772, 1.0034], ["H", "4e", 0.4576, 0.073, 0.8116], ["O", "4e", 0.1204, 0.0907, 0.1535], ["O", "4e", 0.1523, 0.6339, 0.5676], ["O", "4e", 0.148, 0.1998, 0.6584], ["I", "4e", 0.3963, 0.6194, 0.0728]], "relaxed_in": "r²SCAN+rVV10", "starting_structure": "a measured one from the Crystallography Open Database"}, "values": {"sites": {"C1": {"Vzz_1e21_V_per_m2": -3.94, "asymmetry": 0.88}, "C2": {"Vzz_1e21_V_per_m2": 3.33, "asymmetry": 0.55}, "C3": {"Vzz_1e21_V_per_m2": 3.63, "asymmetry": 0.34}, "C4": {"Vzz_1e21_V_per_m2": 3.45, "asymmetry": 0.39}, "C5": {"Vzz_1e21_V_per_m2": 4.25, "asymmetry": 0.41}, "C6": {"Vzz_1e21_V_per_m2": -0.91, "asymmetry": 0.24}, "C7": {"Vzz_1e21_V_per_m2": 1.55, "asymmetry": 0.75}, "H1": {"Vzz_1e21_V_per_m2": 2.76, "asymmetry": 0.05, "isotope": "2H", "quadrupole_coupling_size_MHz": 0.19, "highest_NQR_line_MHz": 0.145}, "H2": {"Vzz_1e21_V_per_m2": 2.74, "asymmetry": 0.04, "isotope": "2H", "quadrupole_coupling_size_MHz": 0.189, "highest_NQR_line_MHz": 0.144}, "H3": {"Vzz_1e21_V_per_m2": 2.65, "asymmetry": 0.02, "isotope": "2H", "quadrupole_coupling_size_MHz": 0.183, "highest_NQR_line_MHz": 0.138}, "H4": {"Vzz_1e21_V_per_m2": 2.69, "asymmetry": 0.02, "isotope": "2H", "quadrupole_coupling_size_MHz": 0.186, "highest_NQR_line_MHz": 0.14}, "H5": {"Vzz_1e21_V_per_m2": 2.72, "asymmetry": 0.07, "isotope": "2H", "quadrupole_coupling_size_MHz": 0.188, "highest_NQR_line_MHz": 0.144}, "H6": {"Vzz_1e21_V_per_m2": 2.79, "asymmetry": 0.02, "isotope": "2H", "quadrupole_coupling_size_MHz": 0.193, "highest_NQR_line_MHz": 0.146}, "H7": {"Vzz_1e21_V_per_m2": 2.8, "asymmetry": 0.01, "isotope": "2H", "quadrupole_coupling_size_MHz": 0.193, "highest_NQR_line_MHz": 0.146}, "O1": {"Vzz_1e21_V_per_m2": -14.1, "asymmetry": 0.04, "isotope": "17O", "quadrupole_coupling_size_MHz": 8.74, "highest_NQR_line_MHz": 2.62}, "O2": {"Vzz_1e21_V_per_m2": 14.7, "asymmetry": 0.52, "isotope": "17O", "quadrupole_coupling_size_MHz": 9.12, "highest_NQR_line_MHz": 2.61}, "O3": {"Vzz_1e21_V_per_m2": -18.8, "asymmetry": 0.76, "isotope": "17O", "quadrupole_coupling_size_MHz": 11.6, "highest_NQR_line_MHz": 3.2}, "I": {"Vzz_1e21_V_per_m2": 107, "asymmetry": 0.02, "Vzz_axis": "towards a neighbouring C", "isotope": "127I", "quadrupole_coupling_size_MHz": 1773, "highest_NQR_line_MHz": 532}}}, "ground_state": {"method": "r²SCAN+rVV10", "program": "dft", "energy_above_hull_meV_per_atom": 254, "magnetic_order": "none"}, "notes_on_the_results": {"notes": ["Among the atoms of I, Vzz lies along 2 different directions.", "By Löwdin's projections, I's p orbital along the axis of Vzz holds 1.12 electrons, and the two across it 1.95 each on average. These counts move charge from anions to cations, so they compare only between sites with like neighbours, and to about 0.03 electron. In our tests such counts followed large changes of a gradient, but not always those of about 10%.", "Where the asymmetry is near 1, Vzz's sign and axis say little.", "The remaining notes are on the crystal's structure and ground state.", "Its volume ends 6% smaller than in the measured structure from which it began. The calculation leaves out thermal and zero-point expansion.", "The ground state's band edges weren't searched for again with spin–orbit coupling, so its gap with that may be too wide."]}, "run_times": {"this_property": ["r²SCAN+rVV10 single point with electric field gradients (72 atoms, 60 k-points): 37 s on 16 vCPUs (Intel Xeon).", "r²SCAN+rVV10 single point (72 atoms, 60 k-points): 69 s on 16 vCPUs (Intel Xeon).", "Together these used 28 vCPU-minutes."]}}